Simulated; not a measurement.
{"series": "F atoms in place of O in amorphous In–Ga–Zn oxide (In:Ga:Zn = 3:1:2)", "what_changes": "the site, named by the metals about the O that was taken out", "about": "These values are gathered from the members' own records, and the series may have further members that aren't given here. A pair of members is compared in the methods that have both. The methods disagree on it if two put it in opposite orders, each by more than any stated margin, and it's otherwise too close to tell if one is within that margin. Signs are counted likewise. A percentage is null where the mean size is within the margin. Agreement between methods doesn't show that they're right.", "quantities": [{"quantity": "the level (+1/−1) from the conduction edge, in eV", "methods_and_checks": ["Plane-wave PAW DFT in our DFT code, in periodic amorphous cells of about 72 metal atoms that a learned potential quenched and r²SCAN relaxed. r²SCAN found the structures, and the hybrids are single points there. DD-PBE0 has 1/ε∞ of exact exchange, and HISS is a double range-separated hybrid. Each site is an O that was chosen at random, apart from its cell's others. \"HSE06, relaxed\" is no single point, but has each structure converged again in HSE06. At each charge DFT relaxed starting structures about the site. Where a first round of those gave a form of the wanted sort, with an even number of electrons, a learned potential proposed more. The lowest form of that sort was taken, which needn't be the lowest in the cell. Where hops were searched, it then settled, step by step, into any lower minimum that it reaches with its charge kept, either over less than 0.2 eV or, if that minimum is no hop away, by a way no higher than its lowest hop. The film wasn't annealed about it. At +1 it's the ion F⁻ at the chosen O's site, or within 2.5 Å of it. At −1, r²SCAN searched for a form that traps two further electrons on metals, of which one lies within 4.2 Å of that site or of the ion. Where there is none, or the level (+1/−1) lies over the conduction edge, it's a shallow donor as far as this search shows, and any such trap is at most metastable. Its starts had the ion at or beside its site, so that form and level are for an ion that has had no time to diffuse away. Parting into a neutral vacancy and a distant ion is often lower, and is estimated apart, where both were calculated. That adds the vacancy's formation energy to that of the added ion that is its cell's lowest in r²SCAN, with no interaction or barrier. Charge 0 wasn't searched, since all three traps of one electron that we tested gave it to the band in a larger cell. A formation energy has the Fermi level at the same method's conduction edge, counts F from ½F₂ and O from ½O₂ at rest, and has Kumagai and Oba's correction for a charge's images. A level (q/q′) is the Fermi level at which those charges' lowest forms tie. Unless they say otherwise, levels are counted from the same method's conduction edge in the perfect cell, with its atoms at rest, so a positive one is in the band. The valence edge is that cell's highest filled level, and a level under it means that the holes would rather be in the band. Two charges' forms may lie at different places, and what is calculated from both then includes the energy of that move. A site that has no such form, as one that traps nothing, has no value. At 30 sites of ten such defects in three compositions, r²SCAN's search was repeated with up to twice the starts and other random shakes. Of their 55 forms, 51 kept their energy within 0.05 eV. The other four differed by 0.3 to 0.5 eV (20 to 35% of r²SCAN's mean gap), two each way, so a search can miss a lower form. The two that fell were among the five traps beside F or Cl, so the level (+1/−1) may well be too high, there by 0.15 eV. In cells four times as large, relaxed again in r²SCAN at the lower cutoff and with no new search, 55 formation energies moved by 0.13 eV, and 39 levels by 0.12 (root mean squares; both about 9% of that gap). Those of charged added O, of two holes and of two trapped electrons moved by up to 0.5. At the same structures, 16 r²SCAN levels differed in VASP by 0.04 eV, and 47 formation energies by 0.08 (root mean squares; 3 and 6% of that gap). From each method's conduction edge, 27 two-electron levels of added O, and of N, F or Cl in an O's place, lay on average 0.60 eV higher in r²SCAN than in the RPA with G₀W₀'s edge, and 0.42 higher in HSE06 (20 and 14% of G₀W₀'s gap). DD-PBE0's and HISS's differed from the RPA's by 2 and 4% of it (root mean squares). No energy or level of this defect in an amorphous film was compared with a measurement, so those and their trends with composition are unchecked. In crystals, the enthalpies of making ZnF₂ and GaF₃ from their metals' oxides and F₂, with O₂ given off, were compared with measured ones, at 298 K and with r²SCAN's harmonic modes. HSE06's were 2.5% off (0.05 eV for each F; a root mean square), within our bar of 0.2 eV, r²SCAN's and DD-PBE0's 3%, and HISS's 6%. In crystalline In₂O₃ and ZnO, r²SCAN's search found no form that traps further electrons. That agrees with measured films of In₂O₃ and (Mg,Zn)O, in which F is a shallow donor, though most of their F gives no carrier. HSE06's gap of amorphous InGaZnO₄ is 21% under measured ones, and DD-PBE0's and HISS's are 8 to 9% over."], "members": [{"member": "cell 1, site 120 (In2Zn2)", "note": "One of its forms is shallow in r²SCAN.", "DD-PBE0": 0.61, "HISS": 0.69, "HSE06, relaxed": 0.9}, {"member": "cell 1, site 154 (InGaZn2)", "note": "A form of it settled lower while its hops were searched. One of its forms is shallow in r²SCAN.", "DD-PBE0": 1.52, "HISS": 1.62, "HSE06, relaxed": 1.8}, {"member": "cell 2, site 145 (In2Ga)", "note": "One of its forms is shallow in r²SCAN.", "HSE06": 0.92, "HISS": 0.71, "HSE06, relaxed": 0.9}, {"member": "cell 2, site 148 (In2GaZn)", "note": "r²SCAN found no trap at it."}, {"member": "cell 3, site 135 (In2Ga)", "note": "Its charges' forms lie 2.5 Å apart. One of its forms is shallow in r²SCAN.", "HSE06": 0.71, "DD-PBE0": 0.38, "HISS": 0.5, "HSE06, relaxed": 0.67}, {"member": "cell 3, site 82 (In3)", "note": "One of its forms is shallow in r²SCAN.", "DD-PBE0": 0.56, "HISS": 0.7, "HSE06, relaxed": 0.83}, {"member": "cell 4, site 139 (InGaZn2)", "note": "Its charges' forms lie 3.6 Å apart. One of its forms is shallow in r²SCAN.", "HSE06": 0.79, "DD-PBE0": 0.46, "HISS": 0.58, "HSE06, relaxed": 0.74}, {"member": "cell 4, site 73 (In2GaZn)", "note": "Its defect led to a lower form of the cell. One of its forms is shallow in r²SCAN.", "HSE06": 0.52, "DD-PBE0": 0.18, "HISS": 0.14, "HSE06, relaxed": 0.48}, {"member": "cell 5, site 82 (In3)", "note": "Its charges' forms lie 3.1 Å apart. A form of it settled lower while its hops were searched.", "r²SCAN": 1.1, "HSE06": 0.94, "DD-PBE0": 0.62, "HISS": 0.74, "HSE06, relaxed": 0.91}, {"member": "cell 5, site 86 (In4)", "note": "A form of it settled lower while its hops were searched. One of its forms is shallow in r²SCAN.", "HSE06": 0.71, "DD-PBE0": 0.38, "HISS": 0.45, "HSE06, relaxed": 0.67}, {"member": "cell 6, site 148 (InZn2)", "note": "One of its forms is shallow in r²SCAN.", "DD-PBE0": 0.62, "HISS": 0.78}, {"member": "cell 6, site 90 (In3)", "note": "One of its forms is shallow in r²SCAN.", "DD-PBE0": 0.33}, {"member": "cell 7, site 103 (In4)", "note": "One of its forms is shallow in r²SCAN.", "DD-PBE0": 1.04, "HISS": 1.26, "HSE06, relaxed": 1.3}, {"member": "cell 7, site 147 (In3Ga)", "note": "One of its forms is shallow in r²SCAN.", "HSE06": 0.23, "DD-PBE0": -0.11, "HISS": -0.11, "HSE06, relaxed": 0.18}]}, {"quantity": "the formation energy at charge +1, in eV", "methods_and_checks": ["Plane-wave PAW DFT in our DFT code, in periodic amorphous cells of about 72 metal atoms that a learned potential quenched and r²SCAN relaxed. r²SCAN found the structures, and the hybrids are single points there. DD-PBE0 has 1/ε∞ of exact exchange, and HISS is a double range-separated hybrid. Each site is an O that was chosen at random, apart from its cell's others. \"HSE06, relaxed\" is no single point, but has each structure converged again in HSE06. At each charge DFT relaxed starting structures about the site. Where a first round of those gave a form of the wanted sort, with an even number of electrons, a learned potential proposed more. The lowest form of that sort was taken, which needn't be the lowest in the cell. Where hops were searched, it then settled, step by step, into any lower minimum that it reaches with its charge kept, either over less than 0.2 eV or, if that minimum is no hop away, by a way no higher than its lowest hop. The film wasn't annealed about it. At +1 it's the ion F⁻ at the chosen O's site, or within 2.5 Å of it. At −1, r²SCAN searched for a form that traps two further electrons on metals, of which one lies within 4.2 Å of that site or of the ion. Where there is none, or the level (+1/−1) lies over the conduction edge, it's a shallow donor as far as this search shows, and any such trap is at most metastable. Its starts had the ion at or beside its site, so that form and level are for an ion that has had no time to diffuse away. Parting into a neutral vacancy and a distant ion is often lower, and is estimated apart, where both were calculated. That adds the vacancy's formation energy to that of the added ion that is its cell's lowest in r²SCAN, with no interaction or barrier. Charge 0 wasn't searched, since all three traps of one electron that we tested gave it to the band in a larger cell. A formation energy has the Fermi level at the same method's conduction edge, counts F from ½F₂ and O from ½O₂ at rest, and has Kumagai and Oba's correction for a charge's images. A level (q/q′) is the Fermi level at which those charges' lowest forms tie. Unless they say otherwise, levels are counted from the same method's conduction edge in the perfect cell, with its atoms at rest, so a positive one is in the band. The valence edge is that cell's highest filled level, and a level under it means that the holes would rather be in the band. Two charges' forms may lie at different places, and what is calculated from both then includes the energy of that move. A site that has no such form, as one that traps nothing, has no value. At 30 sites of ten such defects in three compositions, r²SCAN's search was repeated with up to twice the starts and other random shakes. Of their 55 forms, 51 kept their energy within 0.05 eV. The other four differed by 0.3 to 0.5 eV (20 to 35% of r²SCAN's mean gap), two each way, so a search can miss a lower form. The two that fell were among the five traps beside F or Cl, so the level (+1/−1) may well be too high, there by 0.15 eV. In cells four times as large, relaxed again in r²SCAN at the lower cutoff and with no new search, 55 formation energies moved by 0.13 eV, and 39 levels by 0.12 (root mean squares; both about 9% of that gap). Those of charged added O, of two holes and of two trapped electrons moved by up to 0.5. At the same structures, 16 r²SCAN levels differed in VASP by 0.04 eV, and 47 formation energies by 0.08 (root mean squares; 3 and 6% of that gap). From each method's conduction edge, 27 two-electron levels of added O, and of N, F or Cl in an O's place, lay on average 0.60 eV higher in r²SCAN than in the RPA with G₀W₀'s edge, and 0.42 higher in HSE06 (20 and 14% of G₀W₀'s gap). DD-PBE0's and HISS's differed from the RPA's by 2 and 4% of it (root mean squares). No energy or level of this defect in an amorphous film was compared with a measurement, so those and their trends with composition are unchecked. In crystals, the enthalpies of making ZnF₂ and GaF₃ from their metals' oxides and F₂, with O₂ given off, were compared with measured ones, at 298 K and with r²SCAN's harmonic modes. HSE06's were 2.5% off (0.05 eV for each F; a root mean square), within our bar of 0.2 eV, r²SCAN's and DD-PBE0's 3%, and HISS's 6%. In crystalline In₂O₃ and ZnO, r²SCAN's search found no form that traps further electrons. That agrees with measured films of In₂O₃ and (Mg,Zn)O, in which F is a shallow donor, though most of their F gives no carrier. HSE06's gap of amorphous InGaZnO₄ is 21% under measured ones, and DD-PBE0's and HISS's are 8 to 9% over."], "members": [{"member": "cell 1, site 120 (In2Zn2)", "note": "Its own metals are In2Zn.", "r²SCAN": -1.64, "HSE06": -1.44, "DD-PBE0": -1.1, "HSE06, relaxed": -1.4}, {"member": "cell 1, site 154 (InGaZn2)", "note": "Its own metals are GaZn2. A form of it settled lower while its hops were searched.", "r²SCAN": -1.62, "HSE06": -1.42, "DD-PBE0": -1.09, "HISS": -1.1, "HSE06, relaxed": -1.39}, {"member": "cell 2, site 145 (In2Ga)", "note": "Its own metals are In2.", "r²SCAN": -1.62, "DD-PBE0": -1.14, "HISS": -1.15, "HSE06, relaxed": -1.46}, {"member": "cell 2, site 148 (In2GaZn)", "note": "Its own metals are In2Zn. r²SCAN found no trap for further electrons at it. A form of it settled lower while its hops were searched.", "DD-PBE0": -0.55, "HISS": -0.53, "HSE06, relaxed": -0.8}, {"member": "cell 3, site 135 (In2Ga)", "r²SCAN": -1.38, "HSE06": -1.24, "DD-PBE0": -0.91, "HSE06, relaxed": -1.22}, {"member": "cell 3, site 82 (In3)", "HSE06": -0.85, "DD-PBE0": -0.51, "HISS": -0.47, "HSE06, relaxed": -0.8}, {"member": "cell 4, site 139 (InGaZn2)", "r²SCAN": -1.01, "HSE06": -0.84, "DD-PBE0": -0.51, "HISS": -0.52, "HSE06, relaxed": -0.8}, {"member": "cell 4, site 73 (In2GaZn)", "note": "Its own metals are In2Zn. Its defect led to a lower form of the cell. ", "HSE06": -0.7, "DD-PBE0": -0.37, "HISS": -0.42, "HSE06, relaxed": -0.67}, {"member": "cell 5, site 82 (In3)", "note": "Its own metals are In2. A form of it settled lower while its hops were searched.", "r²SCAN": -1.96, "HSE06": -1.71, "DD-PBE0": -1.39, "HISS": -1.41, "HSE06, relaxed": -1.67}, {"member": "cell 5, site 86 (In4)", "note": "A form of it settled lower while its hops were searched.", "r²SCAN": -0.92, "HSE06": -0.74, "HSE06, relaxed": -0.72}, {"member": "cell 6, site 148 (InZn2)", "r²SCAN": -1.18, "HSE06": -1.05, "DD-PBE0": -0.72, "HSE06, relaxed": -1.01}, {"member": "cell 6, site 90 (In3)", "r²SCAN": -1.22, "HSE06": -1.02, "DD-PBE0": -0.69, "HISS": -0.67, "HSE06, relaxed": -0.99}, {"member": "cell 7, site 103 (In4)", "r²SCAN": -1.44, "HSE06": -1.25, "DD-PBE0": -0.91, "HSE06, relaxed": -1.2}, {"member": "cell 7, site 147 (In3Ga)", "note": "Its own metals are In3.", "r²SCAN": -0.81, "HSE06": -0.63, "DD-PBE0": -0.3, "HISS": -0.31, "HSE06, relaxed": -0.55}]}, {"quantity": "the formation energy at charge −1, in eV", "methods_and_checks": ["Plane-wave PAW DFT in our DFT code, in periodic amorphous cells of about 72 metal atoms that a learned potential quenched and r²SCAN relaxed. r²SCAN found the structures, and the hybrids are single points there. DD-PBE0 has 1/ε∞ of exact exchange, and HISS is a double range-separated hybrid. Each site is an O that was chosen at random, apart from its cell's others. \"HSE06, relaxed\" is no single point, but has each structure converged again in HSE06. At each charge DFT relaxed starting structures about the site. Where a first round of those gave a form of the wanted sort, with an even number of electrons, a learned potential proposed more. The lowest form of that sort was taken, which needn't be the lowest in the cell. Where hops were searched, it then settled, step by step, into any lower minimum that it reaches with its charge kept, either over less than 0.2 eV or, if that minimum is no hop away, by a way no higher than its lowest hop. The film wasn't annealed about it. At +1 it's the ion F⁻ at the chosen O's site, or within 2.5 Å of it. At −1, r²SCAN searched for a form that traps two further electrons on metals, of which one lies within 4.2 Å of that site or of the ion. Where there is none, or the level (+1/−1) lies over the conduction edge, it's a shallow donor as far as this search shows, and any such trap is at most metastable. Its starts had the ion at or beside its site, so that form and level are for an ion that has had no time to diffuse away. Parting into a neutral vacancy and a distant ion is often lower, and is estimated apart, where both were calculated. That adds the vacancy's formation energy to that of the added ion that is its cell's lowest in r²SCAN, with no interaction or barrier. Charge 0 wasn't searched, since all three traps of one electron that we tested gave it to the band in a larger cell. A formation energy has the Fermi level at the same method's conduction edge, counts F from ½F₂ and O from ½O₂ at rest, and has Kumagai and Oba's correction for a charge's images. A level (q/q′) is the Fermi level at which those charges' lowest forms tie. Unless they say otherwise, levels are counted from the same method's conduction edge in the perfect cell, with its atoms at rest, so a positive one is in the band. The valence edge is that cell's highest filled level, and a level under it means that the holes would rather be in the band. Two charges' forms may lie at different places, and what is calculated from both then includes the energy of that move. A site that has no such form, as one that traps nothing, has no value. At 30 sites of ten such defects in three compositions, r²SCAN's search was repeated with up to twice the starts and other random shakes. Of their 55 forms, 51 kept their energy within 0.05 eV. The other four differed by 0.3 to 0.5 eV (20 to 35% of r²SCAN's mean gap), two each way, so a search can miss a lower form. The two that fell were among the five traps beside F or Cl, so the level (+1/−1) may well be too high, there by 0.15 eV. In cells four times as large, relaxed again in r²SCAN at the lower cutoff and with no new search, 55 formation energies moved by 0.13 eV, and 39 levels by 0.12 (root mean squares; both about 9% of that gap). Those of charged added O, of two holes and of two trapped electrons moved by up to 0.5. At the same structures, 16 r²SCAN levels differed in VASP by 0.04 eV, and 47 formation energies by 0.08 (root mean squares; 3 and 6% of that gap). From each method's conduction edge, 27 two-electron levels of added O, and of N, F or Cl in an O's place, lay on average 0.60 eV higher in r²SCAN than in the RPA with G₀W₀'s edge, and 0.42 higher in HSE06 (20 and 14% of G₀W₀'s gap). DD-PBE0's and HISS's differed from the RPA's by 2 and 4% of it (root mean squares). No energy or level of this defect in an amorphous film was compared with a measurement, so those and their trends with composition are unchecked. In crystals, the enthalpies of making ZnF₂ and GaF₃ from their metals' oxides and F₂, with O₂ given off, were compared with measured ones, at 298 K and with r²SCAN's harmonic modes. HSE06's were 2.5% off (0.05 eV for each F; a root mean square), within our bar of 0.2 eV, r²SCAN's and DD-PBE0's 3%, and HISS's 6%. In crystalline In₂O₃ and ZnO, r²SCAN's search found no form that traps further electrons. That agrees with measured films of In₂O₃ and (Mg,Zn)O, in which F is a shallow donor, though most of their F gives no carrier. HSE06's gap of amorphous InGaZnO₄ is 21% under measured ones, and DD-PBE0's and HISS's are 8 to 9% over."], "members": [{"member": "cell 1, site 120 (In2Zn2)", "note": "Its own metals are In2Zn. One of its forms is shallow in r²SCAN.", "HSE06": 0.43, "DD-PBE0": 0.11, "HISS": 0.31, "HSE06, relaxed": 0.4}, {"member": "cell 1, site 154 (InGaZn2)", "note": "Its own metals are GaZn2. One of its forms is shallow in r²SCAN.", "DD-PBE0": 1.96, "HISS": 2.14, "HSE06, relaxed": 2.21}, {"member": "cell 2, site 145 (In2Ga)", "note": "Its own metals are InGaZn. One of its forms is shallow in r²SCAN.", "DD-PBE0": 0.04, "HISS": 0.28, "HSE06, relaxed": 0.35}, {"member": "cell 3, site 135 (In2Ga)", "note": "Its own metals are In2. One of its forms is shallow in r²SCAN.", "HSE06": 0.17, "HISS": -0.03, "HSE06, relaxed": 0.13}, {"member": "cell 3, site 82 (In3)", "note": "Its own metals are InGa. One of its forms is shallow in r²SCAN.", "HSE06": 0.94, "DD-PBE0": 0.62}, {"member": "cell 4, site 139 (InGaZn2)", "note": "Its own metals are InGaZn. One of its forms is shallow in r²SCAN.", "HSE06": 0.73, "DD-PBE0": 0.4, "HSE06, relaxed": 0.68}, {"member": "cell 4, site 73 (In2GaZn)", "note": "Its defect led to a lower form of the cell. One of its forms is shallow in r²SCAN.", "HSE06": 0.34, "DD-PBE0": -0.02, "HISS": -0.14, "HSE06, relaxed": 0.28}, {"member": "cell 5, site 82 (In3)", "note": "Its own metals are In2.", "r²SCAN": 0.23, "HSE06": 0.18, "HISS": 0.06}, {"member": "cell 5, site 86 (In4)", "note": "Its own metals are In3. One of its forms is shallow in r²SCAN.", "HSE06": 0.68, "DD-PBE0": 0.35, "HISS": 0.46, "HSE06, relaxed": 0.62}, {"member": "cell 6, site 148 (InZn2)", "note": "Its own metals are In2Zn2. One of its forms is shallow in r²SCAN.", "DD-PBE0": 0.52, "HISS": 0.81, "HSE06, relaxed": 0.74}, {"member": "cell 6, site 90 (In3)", "note": "One of its forms is shallow in r²SCAN.", "DD-PBE0": -0.02}, {"member": "cell 7, site 103 (In4)", "note": "Its own metals are In3. One of its forms is shallow in r²SCAN.", "DD-PBE0": 1.17, "HISS": 1.63, "HSE06, relaxed": 1.39}, {"member": "cell 7, site 147 (In3Ga)", "note": "Its own metals are In2Ga. One of its forms is shallow in r²SCAN.", "r²SCAN": 0.07, "HSE06": -0.17, "DD-PBE0": -0.51, "HISS": -0.53, "HSE06, relaxed": -0.2}]}, {"quantity": "the Fermi level at which the ion at charge +1 would take two electrons and part into a neutral vacancy and a distant ion, from the conduction edge, in eV", "methods_and_checks": ["Plane-wave PAW DFT in our DFT code, in periodic amorphous cells of about 72 metal atoms that a learned potential quenched and r²SCAN relaxed. r²SCAN found the structures, and the hybrids are single points there. DD-PBE0 has 1/ε∞ of exact exchange, and HISS is a double range-separated hybrid. Each site is an O that was chosen at random, apart from its cell's others. \"HSE06, relaxed\" is no single point, but has each structure converged again in HSE06. At each charge DFT relaxed starting structures about the site. Where a first round of those gave a form of the wanted sort, with an even number of electrons, a learned potential proposed more. The lowest form of that sort was taken, which needn't be the lowest in the cell. Where hops were searched, it then settled, step by step, into any lower minimum that it reaches with its charge kept, either over less than 0.2 eV or, if that minimum is no hop away, by a way no higher than its lowest hop. The film wasn't annealed about it. At +1 it's the ion F⁻ at the chosen O's site, or within 2.5 Å of it. At −1, r²SCAN searched for a form that traps two further electrons on metals, of which one lies within 4.2 Å of that site or of the ion. Where there is none, or the level (+1/−1) lies over the conduction edge, it's a shallow donor as far as this search shows, and any such trap is at most metastable. Its starts had the ion at or beside its site, so that form and level are for an ion that has had no time to diffuse away. Parting into a neutral vacancy and a distant ion is often lower, and is estimated apart, where both were calculated. That adds the vacancy's formation energy to that of the added ion that is its cell's lowest in r²SCAN, with no interaction or barrier. Charge 0 wasn't searched, since all three traps of one electron that we tested gave it to the band in a larger cell. A formation energy has the Fermi level at the same method's conduction edge, counts F from ½F₂ and O from ½O₂ at rest, and has Kumagai and Oba's correction for a charge's images. A level (q/q′) is the Fermi level at which those charges' lowest forms tie. Unless they say otherwise, levels are counted from the same method's conduction edge in the perfect cell, with its atoms at rest, so a positive one is in the band. The valence edge is that cell's highest filled level, and a level under it means that the holes would rather be in the band. Two charges' forms may lie at different places, and what is calculated from both then includes the energy of that move. A site that has no such form, as one that traps nothing, has no value. At 30 sites of ten such defects in three compositions, r²SCAN's search was repeated with up to twice the starts and other random shakes. Of their 55 forms, 51 kept their energy within 0.05 eV. The other four differed by 0.3 to 0.5 eV (20 to 35% of r²SCAN's mean gap), two each way, so a search can miss a lower form. The two that fell were among the five traps beside F or Cl, so the level (+1/−1) may well be too high, there by 0.15 eV. In cells four times as large, relaxed again in r²SCAN at the lower cutoff and with no new search, 55 formation energies moved by 0.13 eV, and 39 levels by 0.12 (root mean squares; both about 9% of that gap). Those of charged added O, of two holes and of two trapped electrons moved by up to 0.5. At the same structures, 16 r²SCAN levels differed in VASP by 0.04 eV, and 47 formation energies by 0.08 (root mean squares; 3 and 6% of that gap). From each method's conduction edge, 27 two-electron levels of added O, and of N, F or Cl in an O's place, lay on average 0.60 eV higher in r²SCAN than in the RPA with G₀W₀'s edge, and 0.42 higher in HSE06 (20 and 14% of G₀W₀'s gap). DD-PBE0's and HISS's differed from the RPA's by 2 and 4% of it (root mean squares). No energy or level of this defect in an amorphous film was compared with a measurement, so those and their trends with composition are unchecked. In crystals, the enthalpies of making ZnF₂ and GaF₃ from their metals' oxides and F₂, with O₂ given off, were compared with measured ones, at 298 K and with r²SCAN's harmonic modes. HSE06's were 2.5% off (0.05 eV for each F; a root mean square), within our bar of 0.2 eV, r²SCAN's and DD-PBE0's 3%, and HISS's 6%. In crystalline In₂O₃ and ZnO, r²SCAN's search found no form that traps further electrons. That agrees with measured films of In₂O₃ and (Mg,Zn)O, in which F is a shallow donor, though most of their F gives no carrier. HSE06's gap of amorphous InGaZnO₄ is 21% under measured ones, and DD-PBE0's and HISS's are 8 to 9% over."], "members": [{"member": "cell 1, site 120 (In2Zn2)", "note": "The bare vacancy is shallow in r²SCAN.", "r²SCAN": 1.19, "HSE06": 0.97, "HISS": 0.67, "HSE06, relaxed": 0.92}, {"member": "cell 2, site 145 (In2Ga)", "note": "The bare vacancy is shallow in r²SCAN.", "DD-PBE0": 0.3}, {"member": "cell 3, site 135 (In2Ga)", "DD-PBE0": 0.03, "HISS": 0.09, "HSE06, relaxed": 0.37}, {"member": "cell 3, site 82 (In3)", "HSE06": 0.28, "DD-PBE0": -0.05, "HISS": -0.03}, {"member": "cell 4, site 139 (InGaZn2)", "r²SCAN": 0.71, "HSE06": 0.58, "DD-PBE0": 0.24, "HSE06, relaxed": 0.52}, {"member": "cell 5, site 82 (In3)", "note": "A form of it settled lower while its hops were searched.", "r²SCAN": 1.1, "HSE06": 0.97, "DD-PBE0": 0.63, "HISS": 0.72, "HSE06, relaxed": 0.92}, {"member": "cell 5, site 86 (In4)", "note": "A form of it settled lower while its hops were searched.", "r²SCAN": 0.6, "HSE06": 0.47, "DD-PBE0": 0.13, "HISS": 0.21, "HSE06, relaxed": 0.43}, {"member": "cell 6, site 148 (InZn2)", "r²SCAN": 0.85, "HSE06": 0.72, "DD-PBE0": 0.39, "HISS": 0.48, "HSE06, relaxed": 0.68}, {"member": "cell 6, site 90 (In3)", "r²SCAN": 0.94, "HSE06": 0.78, "DD-PBE0": 0.45, "HISS": 0.5}, {"member": "cell 7, site 103 (In4)", "r²SCAN": 1.05, "HSE06": 0.8, "DD-PBE0": 0.47, "HISS": 0.48, "HSE06, relaxed": 0.77}, {"member": "cell 7, site 147 (In3Ga)", "r²SCAN": 0.23, "HSE06": 0.01, "DD-PBE0": -0.33, "HISS": -0.37, "HSE06, relaxed": -0.02}]}, {"quantity": "the energy of filling the same site's vacancy from ½F₂, from charge 0 to +1, with electrons at the conduction edge, in eV", "methods_and_checks": ["Plane-wave PAW DFT in our DFT code, in periodic amorphous cells of about 72 metal atoms that a learned potential quenched and r²SCAN relaxed. r²SCAN found the structures, and the hybrids are single points there. DD-PBE0 has 1/ε∞ of exact exchange, and HISS is a double range-separated hybrid. Each site is an O that was chosen at random, apart from its cell's others. \"HSE06, relaxed\" is no single point, but has each structure converged again in HSE06. At each charge DFT relaxed starting structures about the site. Where a first round of those gave a form of the wanted sort, with an even number of electrons, a learned potential proposed more. The lowest form of that sort was taken, which needn't be the lowest in the cell. Where hops were searched, it then settled, step by step, into any lower minimum that it reaches with its charge kept, either over less than 0.2 eV or, if that minimum is no hop away, by a way no higher than its lowest hop. The film wasn't annealed about it. At +1 it's the ion F⁻ at the chosen O's site, or within 2.5 Å of it. At −1, r²SCAN searched for a form that traps two further electrons on metals, of which one lies within 4.2 Å of that site or of the ion. Where there is none, or the level (+1/−1) lies over the conduction edge, it's a shallow donor as far as this search shows, and any such trap is at most metastable. Its starts had the ion at or beside its site, so that form and level are for an ion that has had no time to diffuse away. Parting into a neutral vacancy and a distant ion is often lower, and is estimated apart, where both were calculated. That adds the vacancy's formation energy to that of the added ion that is its cell's lowest in r²SCAN, with no interaction or barrier. Charge 0 wasn't searched, since all three traps of one electron that we tested gave it to the band in a larger cell. A formation energy has the Fermi level at the same method's conduction edge, counts F from ½F₂ and O from ½O₂ at rest, and has Kumagai and Oba's correction for a charge's images. A level (q/q′) is the Fermi level at which those charges' lowest forms tie. Unless they say otherwise, levels are counted from the same method's conduction edge in the perfect cell, with its atoms at rest, so a positive one is in the band. The valence edge is that cell's highest filled level, and a level under it means that the holes would rather be in the band. Two charges' forms may lie at different places, and what is calculated from both then includes the energy of that move. A site that has no such form, as one that traps nothing, has no value. At 30 sites of ten such defects in three compositions, r²SCAN's search was repeated with up to twice the starts and other random shakes. Of their 55 forms, 51 kept their energy within 0.05 eV. The other four differed by 0.3 to 0.5 eV (20 to 35% of r²SCAN's mean gap), two each way, so a search can miss a lower form. The two that fell were among the five traps beside F or Cl, so the level (+1/−1) may well be too high, there by 0.15 eV. In cells four times as large, relaxed again in r²SCAN at the lower cutoff and with no new search, 55 formation energies moved by 0.13 eV, and 39 levels by 0.12 (root mean squares; both about 9% of that gap). Those of charged added O, of two holes and of two trapped electrons moved by up to 0.5. At the same structures, 16 r²SCAN levels differed in VASP by 0.04 eV, and 47 formation energies by 0.08 (root mean squares; 3 and 6% of that gap). From each method's conduction edge, 27 two-electron levels of added O, and of N, F or Cl in an O's place, lay on average 0.60 eV higher in r²SCAN than in the RPA with G₀W₀'s edge, and 0.42 higher in HSE06 (20 and 14% of G₀W₀'s gap). DD-PBE0's and HISS's differed from the RPA's by 2 and 4% of it (root mean squares). No energy or level of this defect in an amorphous film was compared with a measurement, so those and their trends with composition are unchecked. In crystals, the enthalpies of making ZnF₂ and GaF₃ from their metals' oxides and F₂, with O₂ given off, were compared with measured ones, at 298 K and with r²SCAN's harmonic modes. HSE06's were 2.5% off (0.05 eV for each F; a root mean square), within our bar of 0.2 eV, r²SCAN's and DD-PBE0's 3%, and HISS's 6%. In crystalline In₂O₃ and ZnO, r²SCAN's search found no form that traps further electrons. That agrees with measured films of In₂O₃ and (Mg,Zn)O, in which F is a shallow donor, though most of their F gives no carrier. HSE06's gap of amorphous InGaZnO₄ is 21% under measured ones, and DD-PBE0's and HISS's are 8 to 9% over."], "members": [{"member": "cell 1, site 120 (In2Zn2)", "note": "The bare vacancy is shallow in r²SCAN.", "r²SCAN": -5.26, "HSE06": -4.79, "DD-PBE0": -4.51, "HISS": -4.92, "HSE06, relaxed": -4.74}, {"member": "cell 2, site 145 (In2Ga)", "note": "The bare vacancy is shallow in r²SCAN.", "r²SCAN": -4.93, "HSE06": -4.46, "DD-PBE0": -4.17, "HISS": -4.47, "HSE06, relaxed": -4.47}, {"member": "cell 3, site 135 (In2Ga)", "r²SCAN": -4.76, "HSE06": -4.4, "DD-PBE0": -4.1, "HISS": -4.58, "HSE06, relaxed": -4.37}, {"member": "cell 3, site 82 (In3)", "r²SCAN": -4.7, "HSE06": -4.24, "DD-PBE0": -3.94, "HISS": -4.34, "HSE06, relaxed": -4.19}, {"member": "cell 4, site 139 (InGaZn2)", "r²SCAN": -4.36, "HSE06": -3.95, "DD-PBE0": -3.65, "HISS": -3.98, "HSE06, relaxed": -3.89}, {"member": "cell 5, site 82 (In3)", "r²SCAN": -5.59, "HSE06": -5.15, "DD-PBE0": -4.86, "HISS": -5.33, "HSE06, relaxed": -5.11}, {"member": "cell 5, site 86 (In4)", "r²SCAN": -4.58, "HSE06": -4.16, "DD-PBE0": -3.87, "HISS": -4.31, "HSE06, relaxed": -4.12}, {"member": "cell 6, site 148 (InZn2)", "r²SCAN": -4.67, "HSE06": -4.35, "DD-PBE0": -4.05, "HISS": -4.5, "HSE06, relaxed": -4.3}, {"member": "cell 6, site 90 (In3)", "r²SCAN": -4.84, "HSE06": -4.47, "DD-PBE0": -4.18, "HISS": -4.55, "HSE06, relaxed": -4.44}, {"member": "cell 7, site 103 (In4)", "r²SCAN": -5.43, "HSE06": -4.89, "DD-PBE0": -4.6, "HISS": -4.98, "HSE06, relaxed": -4.85}, {"member": "cell 7, site 147 (In3Ga)", "r²SCAN": -3.78, "HSE06": -3.3, "DD-PBE0": -3.0, "HISS": -3.29, "HSE06, relaxed": -3.26}], "agreement": {"margin": 0.05, "all methods": {"on_each_member's_sign": {"agree": 11, "disagree": 0}, "on_each_pair's_order": {"agree": 47, "disagree": 2, "too_close_to_tell": 6}}, "HSE06 against r²SCAN": {"on_each_member's_sign": {"agree": 11, "disagree": 0}, "on_each_pair's_order": {"agree": 52, "disagree": 0, "too_close_to_tell": 3}, "mean_difference": 0.431, "mean_absolute_difference_as_percent_of_the_mean_size": 9.0, "mean_absolute_difference_in_changes_between_members_as_percent_of_their_mean_size": 12.7}, "DD-PBE0 against r²SCAN": {"on_each_member's_sign": {"agree": 11, "disagree": 0}, "on_each_pair's_order": {"agree": 52, "disagree": 0, "too_close_to_tell": 3}, "mean_difference": 0.725, "mean_absolute_difference_as_percent_of_the_mean_size": 15.1, "mean_absolute_difference_in_changes_between_members_as_percent_of_their_mean_size": 12.3}, "HISS against r²SCAN": {"on_each_member's_sign": {"agree": 11, "disagree": 0}, "on_each_pair's_order": {"agree": 48, "disagree": 2, "too_close_to_tell": 5}, "mean_difference": 0.332, "mean_absolute_difference_as_percent_of_the_mean_size": 6.9, "mean_absolute_difference_in_changes_between_members_as_percent_of_their_mean_size": 22.3}, "HSE06, relaxed against r²SCAN": {"on_each_member's_sign": {"agree": 11, "disagree": 0}, "on_each_pair's_order": {"agree": 53, "disagree": 0, "too_close_to_tell": 2}, "mean_difference": 0.469, "mean_absolute_difference_as_percent_of_the_mean_size": 9.8, "mean_absolute_difference_in_changes_between_members_as_percent_of_their_mean_size": 12.8}}}, {"quantity": "the energy of filling the same site's vacancy from ½F₂, from charge +2 to +1, with electrons at the conduction edge, in eV", "methods_and_checks": ["Plane-wave PAW DFT in our DFT code, in periodic amorphous cells of about 72 metal atoms that a learned potential quenched and r²SCAN relaxed. r²SCAN found the structures, and the hybrids are single points there. DD-PBE0 has 1/ε∞ of exact exchange, and HISS is a double range-separated hybrid. Each site is an O that was chosen at random, apart from its cell's others. \"HSE06, relaxed\" is no single point, but has each structure converged again in HSE06. At each charge DFT relaxed starting structures about the site. Where a first round of those gave a form of the wanted sort, with an even number of electrons, a learned potential proposed more. The lowest form of that sort was taken, which needn't be the lowest in the cell. Where hops were searched, it then settled, step by step, into any lower minimum that it reaches with its charge kept, either over less than 0.2 eV or, if that minimum is no hop away, by a way no higher than its lowest hop. The film wasn't annealed about it. At +1 it's the ion F⁻ at the chosen O's site, or within 2.5 Å of it. At −1, r²SCAN searched for a form that traps two further electrons on metals, of which one lies within 4.2 Å of that site or of the ion. Where there is none, or the level (+1/−1) lies over the conduction edge, it's a shallow donor as far as this search shows, and any such trap is at most metastable. Its starts had the ion at or beside its site, so that form and level are for an ion that has had no time to diffuse away. Parting into a neutral vacancy and a distant ion is often lower, and is estimated apart, where both were calculated. That adds the vacancy's formation energy to that of the added ion that is its cell's lowest in r²SCAN, with no interaction or barrier. Charge 0 wasn't searched, since all three traps of one electron that we tested gave it to the band in a larger cell. A formation energy has the Fermi level at the same method's conduction edge, counts F from ½F₂ and O from ½O₂ at rest, and has Kumagai and Oba's correction for a charge's images. A level (q/q′) is the Fermi level at which those charges' lowest forms tie. Unless they say otherwise, levels are counted from the same method's conduction edge in the perfect cell, with its atoms at rest, so a positive one is in the band. The valence edge is that cell's highest filled level, and a level under it means that the holes would rather be in the band. Two charges' forms may lie at different places, and what is calculated from both then includes the energy of that move. A site that has no such form, as one that traps nothing, has no value. At 30 sites of ten such defects in three compositions, r²SCAN's search was repeated with up to twice the starts and other random shakes. Of their 55 forms, 51 kept their energy within 0.05 eV. The other four differed by 0.3 to 0.5 eV (20 to 35% of r²SCAN's mean gap), two each way, so a search can miss a lower form. The two that fell were among the five traps beside F or Cl, so the level (+1/−1) may well be too high, there by 0.15 eV. In cells four times as large, relaxed again in r²SCAN at the lower cutoff and with no new search, 55 formation energies moved by 0.13 eV, and 39 levels by 0.12 (root mean squares; both about 9% of that gap). Those of charged added O, of two holes and of two trapped electrons moved by up to 0.5. At the same structures, 16 r²SCAN levels differed in VASP by 0.04 eV, and 47 formation energies by 0.08 (root mean squares; 3 and 6% of that gap). From each method's conduction edge, 27 two-electron levels of added O, and of N, F or Cl in an O's place, lay on average 0.60 eV higher in r²SCAN than in the RPA with G₀W₀'s edge, and 0.42 higher in HSE06 (20 and 14% of G₀W₀'s gap). DD-PBE0's and HISS's differed from the RPA's by 2 and 4% of it (root mean squares). No energy or level of this defect in an amorphous film was compared with a measurement, so those and their trends with composition are unchecked. In crystals, the enthalpies of making ZnF₂ and GaF₃ from their metals' oxides and F₂, with O₂ given off, were compared with measured ones, at 298 K and with r²SCAN's harmonic modes. HSE06's were 2.5% off (0.05 eV for each F; a root mean square), within our bar of 0.2 eV, r²SCAN's and DD-PBE0's 3%, and HISS's 6%. In crystalline In₂O₃ and ZnO, r²SCAN's search found no form that traps further electrons. That agrees with measured films of In₂O₃ and (Mg,Zn)O, in which F is a shallow donor, though most of their F gives no carrier. HSE06's gap of amorphous InGaZnO₄ is 21% under measured ones, and DD-PBE0's and HISS's are 8 to 9% over."], "members": [{"member": "cell 1, site 120 (In2Zn2)", "r²SCAN": -4.25, "HSE06": -4.2, "DD-PBE0": -4.58, "HISS": -4.97, "HSE06, relaxed": -4.2}, {"member": "cell 2, site 145 (In2Ga)", "r²SCAN": -4.05, "HSE06": -3.98, "DD-PBE0": -4.35, "HISS": -4.69, "HSE06, relaxed": -4.04}, {"member": "cell 3, site 135 (In2Ga)", "r²SCAN": -4.13, "HSE06": -4.06, "DD-PBE0": -4.42, "HISS": -4.65, "HSE06, relaxed": -4.11}, {"member": "cell 3, site 82 (In3)", "r²SCAN": -5.3, "HSE06": -5.26, "DD-PBE0": -5.64, "HISS": -5.98, "HSE06, relaxed": -5.25}, {"member": "cell 4, site 139 (InGaZn2)", "r²SCAN": -3.57, "HSE06": -3.35, "DD-PBE0": -3.71, "HISS": -3.86, "HSE06, relaxed": -3.42}, {"member": "cell 5, site 82 (In3)", "r²SCAN": -4.27, "HSE06": -4.13, "DD-PBE0": -4.49, "HISS": -4.71, "HSE06, relaxed": -4.15}, {"member": "cell 5, site 86 (In4)", "r²SCAN": -4.75, "HSE06": -4.84, "DD-PBE0": -5.23, "HISS": -5.71, "HSE06, relaxed": -4.83}, {"member": "cell 6, site 148 (InZn2)", "r²SCAN": -4.63, "HSE06": -4.56, "DD-PBE0": -4.93, "HISS": -5.34, "HSE06, relaxed": -4.57}, {"member": "cell 6, site 90 (In3)", "r²SCAN": -3.88, "HSE06": -3.68, "DD-PBE0": -4.03, "HISS": -4.22, "HSE06, relaxed": -3.69}, {"member": "cell 7, site 103 (In4)", "r²SCAN": -4.6, "HSE06": -4.51, "DD-PBE0": -4.89, "HISS": -5.27, "HSE06, relaxed": -4.52}, {"member": "cell 7, site 147 (In3Ga)", "r²SCAN": -4.59, "HSE06": -4.61, "DD-PBE0": -5.0, "HISS": -5.44, "HSE06, relaxed": -4.65}], "agreement": {"margin": 0.05, "all methods": {"on_each_member's_sign": {"agree": 11, "disagree": 0}, "on_each_pair's_order": {"agree": 48, "disagree": 0, "too_close_to_tell": 7}}, "HSE06 against r²SCAN": {"on_each_member's_sign": {"agree": 11, "disagree": 0}, "on_each_pair's_order": {"agree": 51, "disagree": 0, "too_close_to_tell": 4}, "mean_difference": 0.0764, "mean_absolute_difference_as_percent_of_the_mean_size": 2.2, "mean_absolute_difference_in_changes_between_members_as_percent_of_their_mean_size": 18.5}, "DD-PBE0 against r²SCAN": {"on_each_member's_sign": {"agree": 11, "disagree": 0}, "on_each_pair's_order": {"agree": 51, "disagree": 0, "too_close_to_tell": 4}, "mean_difference": -0.295, "mean_absolute_difference_as_percent_of_the_mean_size": 6.8, "mean_absolute_difference_in_changes_between_members_as_percent_of_their_mean_size": 21.1}, "HISS against r²SCAN": {"on_each_member's_sign": {"agree": 11, "disagree": 0}, "on_each_pair's_order": {"agree": 49, "disagree": 0, "too_close_to_tell": 6}, "mean_difference": -0.62, "mean_absolute_difference_as_percent_of_the_mean_size": 14.2, "mean_absolute_difference_in_changes_between_members_as_percent_of_their_mean_size": 43.9}, "HSE06, relaxed against r²SCAN": {"on_each_member's_sign": {"agree": 11, "disagree": 0}, "on_each_pair's_order": {"agree": 50, "disagree": 0, "too_close_to_tell": 5}, "mean_difference": 0.0536, "mean_absolute_difference_as_percent_of_the_mean_size": 1.8, "mean_absolute_difference_in_changes_between_members_as_percent_of_their_mean_size": 17.5}}}, {"quantity": "the barrier of the lowest hop found at charge +1 (F moves to another place), in eV", "methods_and_checks": ["Plane-wave PAW DFT in our DFT code, in periodic amorphous cells of about 72 metal atoms that a learned potential quenched and r²SCAN relaxed. r²SCAN found the structures, and the hybrids are single points there. DD-PBE0 has 1/ε∞ of exact exchange, and HISS is a double range-separated hybrid. Each site is an O that was chosen at random, apart from its cell's others. \"HSE06, relaxed\" is no single point, but has each structure converged again in HSE06. At each charge DFT relaxed starting structures about the site. Where a first round of those gave a form of the wanted sort, with an even number of electrons, a learned potential proposed more. The lowest form of that sort was taken, which needn't be the lowest in the cell. Where hops were searched, it then settled, step by step, into any lower minimum that it reaches with its charge kept, either over less than 0.2 eV or, if that minimum is no hop away, by a way no higher than its lowest hop. The film wasn't annealed about it. At +1 it's the ion F⁻ at the chosen O's site, or within 2.5 Å of it. At −1, r²SCAN searched for a form that traps two further electrons on metals, of which one lies within 4.2 Å of that site or of the ion. Where there is none, or the level (+1/−1) lies over the conduction edge, it's a shallow donor as far as this search shows, and any such trap is at most metastable. Its starts had the ion at or beside its site, so that form and level are for an ion that has had no time to diffuse away. Parting into a neutral vacancy and a distant ion is often lower, and is estimated apart, where both were calculated. That adds the vacancy's formation energy to that of the added ion that is its cell's lowest in r²SCAN, with no interaction or barrier. Charge 0 wasn't searched, since all three traps of one electron that we tested gave it to the band in a larger cell. A hop moves the defect by over 1.5 Å, or changes which anions are bonded to each other. It keeps its charge all the way, and in r²SCAN has a barrier back of at least 0.15 eV. Ways on which the charge leaves for a band weren't aimed at, and don't count. A move of under 2.5 Å counts only if the ion both loses a metal and gains one. Changing places with an O was hardly searched. A hop may only cross the void that it's in, and leaving that can take several times as much, so the lowest doesn't show how mobile it is. Its hops were aimed at places between the film's atoms. Most leave its own site vacant, though an O may move in. Those by way of a second vacancy, which may be far lower, weren't searched. A hop's barrier is r²SCAN's highest saddle over the start, with no zero-point energy or correction for images. Where it has several, those within 0.1 eV of that one were tested too, and some lower ones, as where its prefactor is large. Its rate adds the waiting time over any of them that lengthens the wait by a quarter or more in some method. An untested one may still be the slowest. A rate is along that one way, and counts no time in any minimum but the start. A hop's end may fall further. A single hop may be undone, so these aren't the activation energies of diffusion. A hop is a site's lowest of its sort in r²SCAN, even where the defect would sooner ionise. A site has no value where none of that sort was converged, and may have none where its search suggests a lower one, so those that have one needn't be typical. Nor has it one in a method in which the hop is shallow, with a filled level at its start or a counted saddle over the conduction edge or within 0.3 eV of it. Of a site's hops that end with the same sort of bonds among anions, only the lowest counts, and none does where a lower way was left unjoined. At 14 sites of seven such defects in two compositions, r²SCAN's search was repeated with about twice the starts and paths. Two, of F and Cl in an O's place, found lower starts and hadn't ended. Of the others' 14 lowest barriers, eight stayed within 0.05 eV, and six fell, by 3 to 23%, so a lower hop is often missed. Converged again in cells four times as large, in r²SCAN at the lower cutoff, 13 barriers moved by 0.06 eV (root mean square; 4% of their mean), and one of them by about 20%. Another, which moves 26 atoms, didn't converge there. At the same structures, 94 r²SCAN barriers, none of them O₂'s, differed in VASP by 0.05 eV (root mean square; 4% of their mean), and the oxide ion's by 9%. Against the RPA at the same structures, 131 barriers of F, Cl, N₂ and the oxide ion differed by 8% in r²SCAN, 4% in HSE06, 5% in DD-PBE0 and 14% in HISS (root mean squares, over their mean of 1.3 eV). These defects' prefactors weren't tested, and nor was the harmonic approximation. We know of no measured barrier or rate that is surely this defect's, so these values are unchecked."], "members": [{"member": "cell 1, site 120 (In2Zn2)", "note": "Its own metals are In2Zn.", "HSE06": 0.85, "DD-PBE0": 0.85, "HSE06, relaxed": 0.85}, {"member": "cell 1, site 154 (InGaZn2)", "note": "Its own metals are GaZn2. It starts from a lower form than the first search's, into which it settled.", "r²SCAN": 0.73, "HSE06": 0.81, "HISS": 0.94, "HSE06, relaxed": 0.77}, {"member": "cell 2, site 145 (In2Ga)", "note": "Its own metals are In2.", "HSE06": 0.67, "HISS": 0.42, "HSE06, relaxed": 0.74}, {"member": "cell 2, site 148 (In2GaZn)", "note": "Its own metals are In2Zn.", "r²SCAN": 0.61, "HSE06": 0.45, "HSE06, relaxed": 0.42}, {"member": "cell 3, site 135 (In2Ga)", "r²SCAN": 1.58, "HSE06": 1.56, "DD-PBE0": 1.58, "HISS": 1.66, "HSE06, relaxed": 1.55}, {"member": "cell 3, site 82 (In3)", "r²SCAN": 2.27, "HSE06": 2.19, "DD-PBE0": 2.2, "HISS": 2.21, "HSE06, relaxed": 2.18}, {"member": "cell 4, site 139 (InGaZn2)", "r²SCAN": 1.37, "HSE06": 1.23, "DD-PBE0": 1.22, "HISS": 1.04, "HSE06, relaxed": 1.21}, {"member": "cell 4, site 73 (In2GaZn)", "note": "Its own metals are In2Zn. Its defect led to a lower form of the cell.", "r²SCAN": 0.83, "HSE06, relaxed": 0.9}, {"member": "cell 5, site 82 (In3)", "note": "Its own metals are In2.", "r²SCAN": 2.15, "HSE06": 2.08, "DD-PBE0": 2.08, "HISS": 2.01, "HSE06, relaxed": 2.09}, {"member": "cell 5, site 86 (In4)", "note": "It starts from a lower form than the first search's, into which it settled.", "r²SCAN": 1.02, "HSE06": 0.99, "DD-PBE0": 0.98, "HISS": 0.9, "HSE06, relaxed": 1.0}, {"member": "cell 6, site 90 (In3)", "r²SCAN": 1.78, "HSE06": 1.69, "DD-PBE0": 1.69, "HISS": 1.71, "HSE06, relaxed": 1.67}, {"member": "cell 7, site 103 (In4)", "r²SCAN": 1.61, "HSE06": 1.6, "DD-PBE0": 1.61, "HISS": 1.63, "HSE06, relaxed": 1.63}, {"member": "cell 7, site 147 (In3Ga)", "note": "Its own metals are In3.", "HSE06": 0.71, "DD-PBE0": 0.71, "HSE06, relaxed": 0.73}]}]}